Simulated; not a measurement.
{"formula": "MgHg3Se4", "space_group": "I-42m", "property": "band gap under pressure", "method": {"name": "r²SCAN+rVV10, from cells of slightly less and more volume with the shape and atoms relaxed, at 0 K", "program": "dft", "known_error": "In our tests of r²SCAN on nine mostly stiff crystals without moments, the gap's dE/d ln V was on average 1.0 eV from the measured one and its dE/dP 7 meV per GPa, though a soft crystal's error per GPa can be many times that."}, "notes": ["The slopes leave out spin–orbit coupling, which can change them."], "caution": "The crystal's structure or ground state is in some doubt; see the notes after the results.", "structure": {"cell": {"a": 6.089, "c": 12.171}, "sites": [["Mg", "2a", 0, 0, 0], ["Hg", "2b", 0, 0, 0.5], ["Hg", "4d", 0, 0.5, 0.25], ["Se", "8i", 0.2431, 0.2431, 0.1218]], "relaxed_in": "r²SCAN+rVV10", "starting_structure": "a calculated one from the Alexandria database"}, "values": {"gap_slope_with_pressure_meV_per_GPa": 39.8, "gap_slope_with_log_volume_eV": -2.09, "least_direct_gap_slope_with_log_volume_eV": -2.09, "hydrostatic_bulk_modulus_GPa": 52.4}, "ground_state": {"method": "r²SCAN+rVV10", "program": "dft", "energy_above_hull_meV_per_atom": 36, "band_gap_eV": 0.3, "band_gap_with_spin_orbit_eV": 0.21, "magnetic_order": "none"}, "notes_on_the_results": {"notes": ["With 1% less and more volume (steps of 0.01 in ln V), and the shape and atoms relaxed, the pressure changes by +0.54 and −0.51 GPa, which is a bulk modulus of 52.4 GPa. Each 1% of volume changes a by 0.33% and c by 0.33%.", "The r²SCAN+rVV10 gap changes by +21 meV when squeezed and by −21 meV when stretched, so dE/d ln V is −2.09 eV and dE/dP is 39.8 meV per GPa.", "The gap stays direct, so the least direct gap has nearly the same slope.", "The remaining notes are on the crystal's structure and ground state.", "In r²SCAN+rVV10, a gap as narrow as this crystal's is often half the real one, or less."]}, "run_times": {"this_property": ["r²SCAN+rVV10 relaxation in a fixed cell, 5 runs (8 atoms, 200 k-points): from 7 s (1 step) to 12 s (2 steps) on 16 vCPUs (AMD EPYC), summing to 50 s.", "r²SCAN+rVV10 single point with band energies, 3 runs (8 atoms, 5×5×5 k-mesh, bands at 70 k-points): 22 to 25 s each on 4 vCPUs (AMD EPYC), summing to 71 s.", "Together these used 18 vCPU-minutes."]}}